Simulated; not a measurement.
{"formula": "Tl3Mn2I8", "space_group": "C2/m", "property": "orbital make-up of the electronic states", "method": {"name": "r²SCAN+U+rVV10 (U = 1.7 eV on Mn), with Löwdin's projections of the states", "program": "our DFT code", "known_error": "In our tests on eleven compounds of Cr to Ni, VASP's U, which acts on other orbitals than our DFT code's, gave the d states 1 to 9 points more of the valence edge, in one made the lowest empty state another band's, and moved the d states' centre up by up to 0.4 eV and the anion's p down by up to 0.6 in the five where those were compared, while another choice of orbitals often changes a share by 10 to 60% of itself."}, "notes": ["Our DFT code projects the states on free atoms' orbitals, made orthogonal by Löwdin's method, and our own script averages over energy, so counts and shares are approximate.", "A shell's centre is the mean energy of the middle 80% of its filled states, over all its element's atoms, and its marks are the means around their 10% and 90% points. Its count includes its share of the bonds, so a formally empty shell has one too.", "Energies are from the Fermi level, and states are counted down to −12 eV, or −17 for Tl 6s, Tl 6p and I 5p. A shell may have gaps between its marks, so its centre is a mean and needn't be a level. Weight in a distant band can pull a mark far out, and the centre too.", "The U lowers the filled states of the shell that it acts on and raises the empty ones, so these figures depend on its size.", "Densities of states are of both spins, and are converged to about 5%, except beside narrow peaks and in dips. Those at the Fermi level are averaged over about 0.1 eV, so beside a steep edge they take in its tail.", "The rest of the states lies in shells that aren't named, such as most elements' outer s, or in no orbital, as between the atoms. Most metals' empty p shells aren't projected on, so their neighbours' counts and shares take in part of that weight.", "These states are calculated without spin–orbit coupling, which would split I 5p and Tl 6p.", "The remaining notes are on the crystal's structure and ground state.", "r²SCAN+U+rVV10 can choose the wrong magnetic order, or give one to a crystal that really has none."], "caution": "The crystal's structure or ground state is in some doubt; see the notes after the results.", "structure": {"cell": {"a": 15.444, "b": 9.844, "c": 7.546, "beta": 109.59}, "sites": [["Tl", "2a", 0, 0, 0], ["Tl", "4h", 0, 0.28, 0.5], ["Mn", "4i", 0.3138, 0, 0.8793], ["I", "4i", 0.1272, 0, 0.7002], ["I", "4i", 0.3424, 0, 0.2532], ["I", "8j", 0.1331, 0.2663, 0.2366]], "relaxed_in": "r²SCAN+U+rVV10 (U = 1.7 eV on Mn)", "starting_structure": "a calculated one from the Alexandria database"}, "values": {"filled_shells": {"Tl 6s": {"electrons_per_atom": 1.9, "centre_eV": -4.23, "lower_mark_eV": -5.3, "upper_mark_eV": -0.5}, "Tl 6p": {"electrons_per_atom": 1.0, "centre_eV": null, "lower_mark_eV": null, "upper_mark_eV": -1.2}, "Mn 3d": {"electrons_per_atom": 5.3, "centre_eV": -3.96, "lower_mark_eV": -4.3, "upper_mark_eV": -1.8}, "I 5p": {"electrons_per_atom": 5.4, "centre_eV": -1.74, "lower_mark_eV": -3.6, "upper_mark_eV": -0.6}}, "states_at_the_fermi_level_per_eV_per_atom": 0.31, "mean_states_per_eV_per_atom_in_ranges_from_the_fermi_level": {"−1.5 to 0 eV": 1.11, "−0.3 to 0 eV": 0.43, "0 to 0.3 eV": 0.26, "0 to 1.5 eV": 0.051}, "shares_at_the_fermi_level_percent": {"I 5p": 74, "Tl 6s": 21, "Mn 3d": 3, "Tl 6p": 1, "the rest": 1}, "states_at_the_fermi_level_per_eV_per_atom_of_its_element": {"Tl 6s": 0.29, "Tl 6p": 0.01, "Mn 3d": 0.055, "I 5p": 0.37}}, "ground_state": {"method": "r²SCAN+U+rVV10", "program": "our DFT code", "energy_above_hull_meV_per_atom": 101, "magnetic_order": "ferromagnetic"}, "notes_on_the_results": {"notes": ["Part of Tl 6p lies far down, among the s bands, which pull its lower mark down to −12.2 eV, and can pull its centre too, which comes out at −4.01 eV, so neither is given as a value.", "Within 1.5 eV of the Fermi level the density of states, per eV and atom and averaged over about 0.1 eV, is highest (1.67) at −1.40 eV. It stays above half of that from −2.73 to −0.43 eV, which reaches beyond those 1.5 eV. Within 1.5 eV of the Fermi level it is lowest (0.000) at the upper end of that range.", "The remaining notes are on the crystal's structure and ground state.", "The electrons with a U may settle in several states, and this is the lowest that a search found in this cell.", "The crystal comes out as a metal with its U, which suits insulators: a U favours moments, and an order of charges or orbitals that would open a gap can be missed."]}, "run_times": {"this_property": ["Our DFT code, r²SCAN+U+rVV10 single point with density of states (13 atoms, 5×5×5 k-mesh, 640-point k-mesh for the density of states, spin-polarised): 9.1 min on 16 vCPUs (Intel Xeon)."]}}